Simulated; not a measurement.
{"formula": "CdSO4", "space_group": "Cmcm", "property": "relaxed structure and formation energy", "method": {"name": "r²SCAN", "program": "dft", "known_error": "On oxides and halides in our tests, it missed measured formation enthalpies by 0.07 eV per atom and volumes by 1% on average. Its competing phases and elements may have used any of our builds. Put on one zero, their energies agreed within 0.13 meV per atom in nine of ten, but about one magnetic run in fifty ended in another state."}, "notes": ["A learned potential took the relaxation's first steps, and DFT finished it. No distortion of lower symmetry was looked for, except any that an order of spins or orbitals brings, so the crystal may be unstable against one.", "The hull is built from a list of measured and predicted phases of these elements, in the same method. Most of those were relaxed by a learned potential and then loosely by DFT, which in a few left the potential's cell as it was.", "A label such as O1 counts that element's sites, in the structure's order.", "The formation energy is relative to hcp Cd, orthorhombic S₈ and O₂ molecules.", "The gap in r²SCAN is typically 20 to 30% too narrow, by our tests."], "values": {"formation_energy_eV_per_atom": -1.533, "energy_above_hull_meV_per_atom": 0, "cohesive_energy_eV_per_atom": 4.1, "band_gap_eV": 3.8, "gap_is_direct": false, "least_direct_gap_eV": 4.15, "density_g_per_cm3": 4.39, "volume_Å3_per_atom": 13.15, "magnetic_order": "none", "dimensions_of_bonding": 3, "is_polar": false, "nearest_neighbours_Å": {"S–O": 1.46, "Cd–O": 2.25}, "neighbours": {"Cd": "6 O (2 at 2.25 and 4 at 2.33 Å) [CdO₆ octahedron, angles 78 to 102°]", "S": "4 O (2 at 1.46 and 2 at 1.50 Å)", "O1": "1 S at 1.46 Å and 1 Cd at 2.25 Å (S–O–Cd 137°)", "O2": "1 S at 1.50 Å and 2 Cd at 2.33 Å"}, "shortest_distances_of_other_pairs_Å": {"Cd–Cd": 3.59}, "lowest_mixture_of_other_formulas": [{"formula": "Cd3O(SO4)2", "space_group": "Cmcm", "share_of_atoms": 0.583, "formation_energy_eV_per_atom": -1.461, "structure_is_by_analogy": true}, {"formula": "CdS2O7", "space_group": "P2_1/c", "share_of_atoms": 0.417, "formation_energy_eV_per_atom": -1.415, "structure_is_from": "the Materials Project"}], "energy_above_that_mixture_meV_per_atom": -92}, "measured": ["Measured on CdSO4 (orthorhombic, Pmn21): density 4.691 g/cm³.", "Measured on CdSO4 (Pmn21): density 4.69 g/cm³ (293 K).", "Measured on CdSO4 (Pmn21): formation enthalpy -935 kJ/mol (298 K).", "Measured on CdSO4 (Pmn21): formation enthalpy -926.17 kJ/mol (298 K).", "Measured on CdSO4 (Pmn21): formation enthalpy -933.4 kJ/mol (single crystal, 298 K).", "Measured on CdSO4 (Pmn21): volume 12.12 Å³/atom (diffraction)."], "structure": {"cell": {"a": 5.346, "b": 8.223, "c": 7.178}, "sites": [["Cd", "4a", 0, 0, 0], ["S", "4c", 0, 0.36, 0.25], ["O", "8f", 0, 0.2644, 0.0783], ["O", "8g", 0.2274, 0.4673, 0.25]], "relaxed_in": "r²SCAN", "before_relaxation": {"source": "a calculated one from the Materials Project", "space_group": "Cmcm", "cell": {"a": 5.341, "b": 8.194, "c": 7.184}, "sites": [["Cd", "4a", 0, 0, 0], ["S", "4c", 0, 0.3618, 0.25], ["O", "8f", 0, 0.2664, 0.079], ["O", "8g", 0.2271, 0.4691, 0.25]]}}, "notes_on_the_results": {"notes": ["Through its 6 O, Cd shares edges with 2 Cd, and corners with 6 S. Through its 4 O, S shares corners with 6 Cd.", "Another structure of this formula, a measured one (COD 8103529) in space group Pmn2_1, is level with the crystal, and its volume is about 7% smaller.", "The relaxed crystal is itself among the listed phases, one from the Materials Project, and the Materials Project or the COD lists a sample in its space group.", "No moments survive from a start with parallel spins.", "The band gap is indirect, from the zone-boundary point k = (0, 1, 0) to Γ. The least direct gap lies at Γ. Here k is in the reciprocal axes of the conventional cell."]}, "run_times": {"relaxation_and_ground_state": ["r²SCAN single point, 2 runs (12 atoms): 9 s (60 k-points, spin-polarised) and 11 s (240 k-points) on 4 vCPUs (AMD EPYC).", "r²SCAN relaxation (12 atoms, 60 k-points, 7 steps): 12 s on 4 vCPUs (AMD EPYC).", "r²SCAN single point with band energies, 2 runs (12 atoms, 60 k-points): 6 s (bands at 8 k-points) and 12 s (bands at 91 k-points) on 4 vCPUs (AMD EPYC).", "Together these used 3.3 vCPU-minutes."]}}